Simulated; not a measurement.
{"formula": "SrGe3Se4", "space_group": "Pm", "property": "second-order optical susceptibility", "method": {"name": "r²SCAN perturbation theory to third order, for the electrons at low frequency with the ions held, on the structure from r²SCAN+rVV10", "program": "The DFT code, with our own scripts for the figures over directions", "known_error": "The error of these figures isn't known, since our tests against measurement counted no such run."}, "notes": ["The response has local fields but no excitons, and keeps r²SCAN's own gap, which is about 0.7 eV on its k-mesh, though a mesh can miss the band edges."], "caution": "Some of these results are doubtful; see the notes after them.", "values": {"powder_d_pm_per_V": null, "largest_d_with_pump_and_harmonic_polarised_alike_pm_per_V": null}, "structure": {"cell": {"a": 4.351, "b": 3.996, "c": 11.337, "beta": 89.88}, "sites": [["Sr", "1a", 0, 0, 0], ["Ge", "1a", 0.22, 0, 0.4945], ["Ge", "1b", 0.5485, 0.5, 0.2872], ["Ge", "1b", 0.8113, 0.5, 0.7707], ["Se", "1a", 0.4437, 0, 0.7726], ["Se", "1a", 0.9353, 0, 0.2883], ["Se", "1b", 0.4992, 0.5, 0.07], ["Se", "1b", 0.8715, 0.5, 0.5558]], "relaxed_in": "r²SCAN+rVV10", "starting_structure": "a calculated one from the Open Quantum Materials Database"}, "ground_state": {"method": "r²SCAN+rVV10", "program": "dft", "energy_above_hull_meV_per_atom": 76, "magnetic_order": "none"}, "notes_on_the_results": {"notes": ["This run failed a check, so its figures are only in these notes, as calculated, and aren't given as values. In r²SCAN+rVV10 the least direct gap is only 0.67 eV, under our limit of 0.7 eV, below which a response of third order depends strongly on the gap, and may not be converged.", "d = χ⁽²⁾/2 in pm/V, with x, y and z along a, b and c: d₁₂ = −96.1, d₁₁ = +77.0, d₃₃ = +46.5, d₁₃ = +29.1, d₃₁ = −22.1, d₃₂ = +1.95, and symmetry gives the rest.", "Kurtz and Perry's root mean square over orientations, as for a powder, is 69.2 pm/V. With the pump and its harmonic polarised alike, d reaches 98.9 pm/V, at θ = 88° from z and φ = 59° from x.", "The electrons' refractive index at low frequency is 3.167 for light polarised along c; 3.445 along a; 3.828 along b (x lies along a, and z is normal to a and b). Miller's ratio, the powder's d over the cube of the mean susceptibility of 11.2, is 0.050 pm/V. The run bounds its own numerical error at 0.58 pm/V in an entry of d.", "The remaining notes are on the crystal's structure and ground state.", "At its size, the gap in r²SCAN+rVV10 is typically 20 to 40% too narrow, by our tests, and can be under half the real one."]}, "run_times": {"this_property": ["r²SCAN DFPT Raman tensors and χ⁽²⁾ with their ground state (8 atoms, 72 k-points, 624-point k-mesh for the density and further k-points of its own for the field's response): 17 min on 16 vCPUs (AMD EPYC)."]}}